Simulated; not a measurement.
{"formula": "BiMnVO5", "space_group": "P-1", "property": "altermagnetism and spin splitting", "method": {"name": "r²SCAN+U (U = 1.7 eV on Mn and 1 eV on V)", "program": "dft", "known_error": "Its classing of a given order agreed with a second analysis for all 137 antiferromagnets in our tests, so it is as sure as the calculated order and structure."}, "notes": ["In the calculated order, spins are opposed in all of the Mn1–Mn2 pairs at 3.62 Å. An element's sites are numbered as they come in the structure. The real crystal's pattern can be another.", "The values leave out spin–orbit coupling.", "The remaining notes are on the crystal's structure and ground state.", "In our tests on oxides, the gap in r²SCAN with a U missed measured ones by 0.5 eV on average, and was about as often too wide as too narrow.", "r²SCAN+U can choose the wrong magnetic order, or give one to a crystal that really has none."], "caution": "The crystal's structure or ground state is in some doubt; see the notes after the results.", "structure": {"cell": {"a": 5.806, "b": 6.078, "c": 7.246, "alpha": 107.65, "beta": 100.42, "gamma": 108.58}, "sites": [["Bi", "2i", 0.3047, 0.7054, 0.2455], ["Mn", "1a", 0, 0, 0], ["Mn", "1b", 0, 0, 0.5], ["V", "2i", 0.3159, 0.6629, 0.73], ["O", "2i", 0.056, 0.6416, 0.8271], ["O", "2i", 0.072, 0.8959, 0.2351], ["O", "2i", 0.2798, 0.3748, 0.5847], ["O", "2i", 0.3275, 0.8502, 0.5774], ["O", "2i", 0.4162, 0.2194, 0.0751]], "relaxed_in": "r²SCAN+U (U = 1.7 eV on Mn and 1 eV on V)", "starting_structure": "a calculated one from the Alexandria database"}, "values": {"is_altermagnet": false, "largest_spin_moment_within_a_sphere_μB": 4.03, "best_other_order_less_best_altermagnet_meV_per_magnetic_atom": -2.5}, "ground_state": {"method": "r²SCAN+U", "program": "dft", "energy_above_hull_meV_per_atom": 34, "magnetic_order": "antiferromagnetic"}, "notes_on_the_results": {"notes": ["It isn't an altermagnet, since a translation takes one spin's atoms to the other's, which makes the two spins' bands the same at every k-point. Of the orders that were searched, the best altermagnet lies 2.5 meV per Mn higher. That compares the best order of each sort on the structure and k-points of the search's rougher runs, and so leaves out what each gains by relaxing.", "The remaining notes are on the crystal's structure and ground state.", "The crystal's relaxation began in space group C2/c with 16 atoms in the primitive cell, and didn't keep that symmetry.", "The crystal lies 34 meV per atom above another structure of this formula, one from the Materials Project in space group P-1 too but with its atoms arranged differently."]}}